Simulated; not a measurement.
{"formula": "InAlN2", "space_group": "Pna2_1", "property": "relaxed structure and formation energy", "method": {"name": "r²SCAN", "program": "dft", "known_error": "On compounds other than oxides and halides in our tests, it missed measured formation enthalpies by 0.06 eV per atom and volumes by 1.6% on average. Its competing phases and elements may have used one too. Put on one zero, their energies agreed within 0.13 meV per atom in nine of ten, but about one magnetic run in fifty ended in another state."}, "notes": ["A learned potential took the relaxation's first steps, and DFT finished it. No distortion of lower symmetry was looked for, except any that an order of spins or orbitals brings, so the crystal may be unstable against one.", "The hull is built from a list of measured and predicted phases of these elements, in the same method. Most of those were relaxed by a learned potential and then loosely by DFT, which in a few left the potential's cell as it was.", "A label such as N1 counts that element's sites, in the structure's order.", "The formation energy is relative to tetragonal In, fcc Al and N₂ molecules.", "The relaxed crystal is itself among the listed phases, one from the Materials Project.", "The gap in r²SCAN is typically 20 to 30% too narrow, by our tests."], "values": {"formation_energy_eV_per_atom": -0.852, "energy_above_hull_meV_per_atom": 14, "cohesive_energy_eV_per_atom": 4.74, "band_gap_eV": 2.04, "gap_is_direct": true, "least_direct_gap_eV": 2.04, "density_g_per_cm3": 5.54, "volume_Å3_per_atom": 12.72, "magnetic_order": "none", "dimensions_of_bonding": 3, "is_polar": true, "nearest_neighbours_Å": {"Al–N": 1.88, "In–N": 2.15}, "neighbours": {"In": "4 N at 2.15 to 2.18 Å [InN₄ tetrahedron, angles 107 to 114°]", "Al": "4 N (1 at 1.88, 1 at 1.89 and 2 at 1.90 Å) [AlN₄ tetrahedron]", "N1": "2 Al at 1.88 and 1.89 Å (120° apart) and 2 In at 2.15 and 2.16 Å", "N2": "2 Al at 1.90 Å (120° apart) and 2 In at 2.17 and 2.18 Å"}, "shortest_distances_of_other_pairs_Å": {"In–Al": 3.23, "Al–Al": 3.27, "In–In": 3.31}, "lowest_mixture_of_other_formulas": [{"formula": "AlN", "space_group": "P6_3mc", "share_of_atoms": 0.5, "formation_energy_eV_per_atom": -1.631, "structure_is_from": "the Materials Project"}, {"formula": "InN", "space_group": "P6_3mc", "share_of_atoms": 0.5, "formation_energy_eV_per_atom": -0.1, "structure_is_from": "the Materials Project"}], "energy_above_that_mixture_meV_per_atom": 14}, "measured": ["Measured on Al0.5In0.5N (alloy, wurtzite, P63mc): optical gap 2.56 eV (film, sputtered on sapphire, degenerate n-type 10^20-10^21 cm-3, Burstein-Moss shifted)."], "structure": {"cell": {"a": 5.714, "b": 6.646, "c": 5.359}, "sites": [["In", "4a", 0.0908, 0.1235, 0], ["Al", "4a", 0.0761, 0.6256, 0.0028], ["N", "4a", 0.0596, 0.6032, 0.3545], ["N", "4a", 0.1042, 0.147, 0.4061]], "relaxed_in": "r²SCAN", "before_relaxation": {"source": "a calculated one from the Materials Project", "space_group": "Pna2_1", "cell": {"a": 5.763, "b": 6.7, "c": 5.411}, "sites": [["In", "4a", 0.0909, 0.1236, 0], ["Al", "4a", 0.0761, 0.6256, 0.0026], ["N", "4a", 0.0592, 0.6027, 0.3535], ["N", "4a", 0.1046, 0.1475, 0.4061]]}}, "notes_on_the_results": {"notes": ["Through its 4 N, In shares corners with 4 In (In–N–In 99 to 101°) and 8 Al. Through its 4 N, Al shares corners with 8 In and 4 Al (Al–N–Al 120°).", "Another structure of this formula, one from the Materials Project in space group I-42d, lies 21 meV per atom above the crystal.", "No moments survive from a start with parallel spins.", "The band gap is direct, at Γ."]}, "run_times": {"relaxation_and_ground_state": ["The learned potential PET-MAD, first guess at the structure, which DFT may not use (16 atoms): 11 s on 4 vCPUs (AMD EPYC).", "r²SCAN single point, 2 runs (16 atoms): 11 s (48 k-points, spin-polarised) and 17 s (200 k-points) on 4 vCPUs.", "r²SCAN relaxation (16 atoms, 48 k-points, 4 steps): 7 s on 4 vCPUs (AMD EPYC 9R05).", "r²SCAN single point with band energies, 2 runs (16 atoms, 48 k-points): 26 s (bands at 9 k-points) and 27 s (bands at 90 k-points) on 4 vCPUs.", "Together these used 6.6 vCPU-minutes."]}}